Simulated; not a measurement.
{"formula": "AgP4N7", "space_group": "Pmn2_1", "property": "Bader charges", "method": {"name": "r²SCAN, with Bader's analysis of the density", "program": "our DFT code", "known_error": "In our tests on over 100 crystals, our DFT code's and VASP's mean charges of an element differed by 0.01 e in the median, and by about 0.3 e at most, in perchlorates, where our DFT code's match a calculation with all the electrons."}, "notes": ["Sites are numbered by element in the order of the structure's list, and are given only where an element's atoms differ by 0.05 e or more.", "A Bader charge is not an oxidation state: in a salt it's usually smaller, and in an alloy it also counts how the atoms share the space.", "Our own script averages the atoms' charges, and gives any maximum of the density on a bond between two like atoms of a non-metal or metalloid to those atoms.", "The remaining notes are on the crystal's structure and ground state.", "The gap in r²SCAN is typically 20 to 30% too narrow, by our tests."], "values": {"mean_charges_e": {"Ag": 0.7, "P": 3.63, "N": -2.18}, "charges_of_unlike_sites_e": {"P1": 3.66, "P2": 3.61, "N1": -2.17, "N2": -2.17, "N3": -2.16, "N4": -2.21}, "mean_basin_volumes_Å3": {"Ag": 20.7, "P": 3.4, "N": 14.7}}, "structure": {"cell": {"a": 12.067, "b": 4.918, "c": 4.631}, "sites": [["Ag", "2a", 0, 0.1547, 0], ["P", "4b", 0.1181, 0.6698, 0.4258], ["P", "4b", 0.2484, 0.8224, 0.8999], ["N", "2a", 0, 0.7578, 0.31], ["N", "4b", 0.1335, 0.7461, 0.7592], ["N", "4b", 0.1448, 0.3593, 0.3454], ["N", "4b", 0.2171, 0.8707, 0.2564]], "relaxed_in": "r²SCAN", "starting_structure": "a calculated one from the Alexandria database"}, "ground_state": {"method": "r²SCAN", "program": "our DFT code", "energy_above_hull_meV_per_atom": 36, "magnetic_order": "none"}, "run_times": {"this_property": ["Our DFT code, r²SCAN single point with Bader charges (24 atoms, 128 k-points): 67 s on 4 vCPUs (AMD EPYC)."]}}